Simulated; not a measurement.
{"formula": "Nb3Al", "space_group": "Pm-3n", "property": "sound speeds, the Debye temperature, and rough estimates of the thermal conductivity", "method": {"name": "Christoffel's equation for sound, starting from the crystal as relaxed in vdW-DF2", "program": "VASP 6.6.1", "in_general": "The elastic constants, from strained cells in the ground state's own method, give the speeds and the Debye temperature. Cahill's model gives the conductivity of a glass, and Slack's formula a rough one for the crystal, with no scattering calculated and the anharmonicity guessed from Poisson's ratio. In our test on 51 measured crystals, with r²SCAN's elastic constants, Slack's was typically off by a factor of 2.6, either way. The ground state's own program gives the stresses. Our own scripts fit the elastic constants to them, and apply the published formulas."}, "values": {"longitudinal_sound_speed_of_a_polycrystal_in_km/s": null, "shear_sound_speed_of_a_polycrystal_in_km/s": null, "Debye_mean_of_the_sound_speeds_in_km/s": null, "highest_sound_speed_in_any_direction_in_km/s": null, "lowest_sound_speed_in_any_direction_in_km/s": null, "acoustic_impedance_of_a_polycrystal_in_MRayl": null, "Debye_temperature_from_the_elastic_constants_in_K": null, "least_lattice_thermal_conductivity_at_300_K_by_Cahill's_model_in_W/(m_K)": null, "lattice_thermal_conductivity_at_300_K_by_Slack's_formula_in_W/(m_K)": null}, "structure": {"cell": {"a": 5.287}, "sites": [["Nb", "6c", 0.25, 0, 0.5], ["Al", "2a", 0, 0, 0]], "relaxed_in": "vdW-DF2", "starting_structure": "a calculated one from the Materials Project"}, "notes_on_the_results": {"notes": ["Sound, from the elastic constants by VASP's vdW-DF2: not settled. Two cells with opposite strains lie on average 2.59 meV per atom lower than they would if their stress were linear in the strain, so the stresses give no reliable elastic constants. That happens where a strain of that size tips the atoms towards another arrangement."]}, "run_times": {"this_calculation": ["The learned potential PET-OMat, finite-difference Hessian to precondition DFT's relaxation, 3 runs (8 atoms): 1 to 10 s each on 4 vCPUs (AMD EPYC), summing to 20 s.", "VASP, vdW-DF2 relaxation in a fixed cell for the elastic constants, 3 runs (8 atoms, 13×13×13 k-mesh): from 1.9 min (1 step) to 45 min (7 steps) on 16 vCPUs, summing to 92 min.", "VASP, vdW-DF2 single point for the elastic constants (8 atoms, 13×13×13 k-mesh): 2.0 min on 16 vCPUs (Intel Xeon).", "Together these used 25 vCPU-hours."]}}